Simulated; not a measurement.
{"formula": "KLuGe2O6", "space_group": "C2/c", "property": "effective masses", "method": {"name": "r²SCAN without spin–orbit coupling or phonons, as the bare bands' conductivity masses, averaged over each edge's carriers at 300 K", "program": "The DFT code and BoltzTraP2 26.3.1", "known_error": "We have no test on bands as narrow as its holes', whose masses depend strongly on the functional, and whose real carriers often hop as small polarons, while in our tests the electrons' masses of 12 semiconductors were 8% off HSE06's."}, "notes": ["A carrier's mass is the harmonic mean over directions.", "The distance to the next band is the least at one k-point, among the states within 0.1 eV of the edge.", "A density-of-states mass gives the effective density of states at 300 K, and can lie under the conductivity mass where a band isn't parabolic.", "r²SCAN puts lutetium's filled 4f level too high, so it may form the valence top here or mix into it, where a real crystal's doesn't.", "The remaining notes are on the crystal's structure and ground state.", "The gap in r²SCAN is typically 20 to 30% too narrow, by our tests."], "structure": {"cell": {"a": 10.465, "b": 9.728, "c": 5.668, "beta": 104.29}, "sites": [["K", "4e", 0, 0.1836, 0.25], ["Lu", "4e", 0, 0.6063, 0.25], ["Ge", "8f", 0.2163, 0.0876, 0.7858], ["O", "8f", 0.1121, 0.429, 0.1327], ["O", "8f", 0.1518, 0.0151, 0.021], ["O", "8f", 0.1481, 0.2478, 0.7179]], "relaxed_in": "r²SCAN", "starting_structure": "a calculated one from the Open Quantum Materials Database"}, "values": {"electron_mass_mₑ": 0.45, "electron_masses_by_direction_mₑ": {"at 4° from the normal to the ab plane": 0.39, "at 4° from a": 0.47, "along b": 0.52}, "electron_density_of_states_mass_mₑ": 0.44, "effective_density_of_conduction_states_at_300_K_per_cm3": 7.4e+18, "conduction_bottom_at": "Γ", "distance_to_the_next_conduction_band_eV": 1.63, "hole_mass_mₑ": 3.7, "hole_masses_by_direction_mₑ": {"at 16° from [10−1]": 2.6, "along b": 3.1, "at 18° from [101]": 8.8}, "hole_density_of_states_mass_mₑ": 3.3, "effective_density_of_valence_states_at_300_K_per_cm3": 1.5e+20, "valence_top_at": "Γ", "distance_to_the_next_valence_band_eV": 0.04}, "ground_state": {"method": "r²SCAN", "program": "dft", "energy_above_hull_meV_per_atom": 0, "magnetic_order": "none"}, "run_times": {"this_property": ["r²SCAN single point with band energies, 5 runs (20 atoms, 36 k-points): from 6 s (bands at 60 k-points) to 39 s (bands at 320 k-points) on 16 vCPUs, summing to 1.9 min.", "r²SCAN single point with band energies (20 atoms, 36 k-points, bands at 5 k-points): 17 s on 4 vCPUs (Intel Xeon).", "BoltzTraP2, band interpolation and Boltzmann transport (20 atoms, 7 bands, 457 irreducible k-points): 23 s on 4 vCPUs (Intel Xeon).", "Together these used 34 vCPU-minutes."]}}